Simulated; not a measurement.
{"formula": "Li2ScCl5", "space_group": "Cmcm", "property": "band gap", "method": {"name": "HSE06, without phonons or spin–orbit coupling, but for the values that name the coupling", "program": "dft"}, "notes": ["Coordinates of k are in the reciprocal axes of the conventional cell."], "structure": {"cell": {"a": 4.955, "b": 12.298, "c": 12.455}, "sites": [["Li", "8f", 0, 0.1439, 0.0497], ["Sc", "4c", 0, 0.8041, 0.25], ["Cl", "4c", 0, 0.2682, 0.25], ["Cl", "8f", 0, 0.05, 0.6196], ["Cl", "8f", 0, 0.3217, 0.5882]], "relaxed_in": "r²SCAN", "starting_structure": "a calculated one from the Alexandria database"}, "values": {"band_gap_eV": 4.86, "gap_type": "indirect", "valence_top_at": "Γ", "conduction_bottom_at": "zone-boundary point k = (0, 1, 0)", "least_direct_gap_eV": 5.01, "least_direct_gap_at": "Γ", "band_gap_with_spin_orbit_eV": 4.86}, "ground_state": {"method": "r²SCAN", "program": "dft", "energy_above_hull_meV_per_atom": 56, "band_gap_eV": 3.75, "magnetic_order": "none"}, "notes_on_the_results": {"notes": ["Spin–orbit coupling doesn't change the gap in r²SCAN on this structure, and so is taken not to change HSE06's."], "on_the_method": {"known_error": "In our tests on ten ionic halides to which it gave 4 to 6 eV, HSE06 was 1.1 to 2.6 eV narrower than the measured band gap."}}, "run_times": {"this_property": ["HSE06 single point with band energies (16 atoms, 24 k-points, bands at 7 k-points): 23 s on 16 vCPUs (Intel Xeon).", "r²SCAN+SOC single point with band energies (16 atoms, 24 k-points, with a search for the band edges over many further k-points): 19 s on 16 vCPUs (Intel Xeon).", "Together these used 11 vCPU-minutes.", "Of these, the runs added for a study of the band edges with spin–orbit coupling (methods run: r²SCAN+SOC) used 5.1 vCPU-minutes.", "A calculation may also rest on runs that weren't added for it."]}}